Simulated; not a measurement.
{"formula": "HoAuAl", "space_group": "Pnma", "property": "Mössbauer parameters", "of": {"nucleus": "197Au"}, "method": {"name": "r²SCAN", "program": "our DFT code", "known_error": "Those of linear gold(I) were 11 to 38% too small, and those of square-planar gold(III) up to 1.9 mm/s off, most of all where the measured one is near zero."}, "notes": ["Spin–orbit coupling is left out, which can move the gradients at and beside Au. In our tests it moved some heavy elements' by next to nothing, and Bi's in Bi₂Se₃ by over half.", "The line was fitted to shifts from −1.47 to +2.45 mm/s, so one outside that range may be further off.", "The remaining notes are on the crystal's structure and ground state.", "Ho is calculated as trivalent, with its 4f electrons held in the core, so their moment and levels are left out. Its PAW file is pslibrary's, regenerated with an added f projector that was set by agreement with VASP.", "The ground state's values with spin–orbit coupling are our DFT code's without it, plus the changes that VASP finds in r²SCAN, since our DFT code can't add it with our PAW files that hold 4f electrons in the core."], "structure": {"cell": {"a": 7.147, "b": 4.422, "c": 7.732}, "sites": [["Ho", "4c", 0.0084, 0.25, 0.1977], ["Au", "4c", 0.2858, 0.25, 0.9052], ["Al", "4c", 0.1727, 0.25, 0.5782]], "relaxed_in": "r²SCAN", "starting_structure": "a calculated one from the Materials Project"}, "values": {"sites": {"Au": {"isomer_shift_mm_per_s": null, "quadrupole_splitting_mm_per_s": 1.28, "Vzz_1e21_V_per_m2": 11.0, "asymmetry": 0.8, "Vzz_axis": "towards a neighbouring Al"}}}, "ground_state": {"method": "r²SCAN", "program": "our DFT code", "energy_above_hull_meV_per_atom": 0, "magnetic_order_without_4f_moments": "none"}, "notes_on_the_results": {"notes": ["The parameters are for atoms at rest. Velocities are for the γ ray of 77.3 keV. The splitting has the sign of eQVzz, for the ground level's tabulated quadrupole moment Q of +547 mb (Stone, IAEA, INDC(NDS)-0833, 2021).", "At Au the isomer shift comes out as +5.19 mm/s.", "By Löwdin's projections in our DFT code, Au's d orbitals hold 9.49 electrons, and dxy + dx²−y² − (dxz + dyz)/2 − dz² is −0.02, with z along the axis of Vzz. These counts move charge from anions to cations, so they compare only between sites with like neighbours, and to about 0.03 electron. A positive imbalance makes Vzz more positive, but uneven p orbitals, which aren't counted, often outweigh it.", "The isomer shift is against a source in Pt, from the density at the nucleus by a straight line that is fitted to the measured shifts of 12 sites. It misses those by nearly a fifth of their range, so the shift isn't given as a value. Any hyperfine field from the 4f moments of Ho is left out."]}, "run_times": {"this_property": ["Our DFT code, r²SCAN single point with electric field gradients (12 atoms, 770 k-points): 2.8 min on 4 vCPUs (Intel Xeon).", "Our DFT code, r²SCAN single point with electric field gradients on a coarser k-mesh as a check (12 atoms, 360 k-points): 49 s on 4 vCPUs (Intel Xeon).", "Our DFT code, r²SCAN single point (12 atoms, 360 k-points): 29 s on 4 vCPUs (AMD EPYC).", "Together these used 16 vCPU-minutes."]}}